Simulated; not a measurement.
{"formula": "BaAu2GeS4", "space_group": "C222_1", "property": "lattice thermal conductivity", "of": {"temperature_K": 600}, "method": {"name": "the phonons' Boltzmann equation with three-phonon, four-phonon and isotope scattering, and wave-like tunnelling between branches, on forces from r²SCAN", "program": "The DFT code, phono3py 4.13 and FourPhonon 1.3, with our own scripts for the force constants", "known_error": "In our test of r²SCAN near 300 K on 7 crystals with such strongly damped phonons, it was typically a factor of 1.4 from the measured value, and mostly too low."}, "notes": ["The crystal is taken as perfectly ordered, and any mixing of its elements on one kind of site, as in a solid solution, would usually lower the conductivity, and greatly if their masses differ widely.", "The conductivity is a mean over directions, for the perfect lattice as it is at 0 K, whether or not that survives to this temperature.", "The force constants were fitted to the forces in 86 randomly displaced supercells, with Born charges found by perturbation theory with r²SCAN.", "The strongest bonds set the cubic forces' share, which says little of a loosely held atom.", "The carriers' medians are weighted by the heat that each mode carries, and that of the free path needn't be the product of the other two. These medians follow whichever modes still carry the heat, so more scattering can raise them.", "The carriers' speed along a direction is only its part that way, and the figures that name no direction are of the mean.", "Branches are counted from the lowest at each wavevector.", "The phonons' mesh has 450 wavevectors, and a listed mode's share of the heat is that of all its equivalent wavevectors together. The modes nearest Γ also stand for the longer waves that the mesh misses, so their shares, and those of the lowest frequencies, depend on the mesh. The four-phonon rates are sampled at random, so the lifetime and share of a mode that is scattered mostly that way can be far off.", "Tunnelling between branches is in the conductivity, and is left out of the shares of the heat and of the medians.", "Wavevectors q are in the reciprocal axes of the conventional cell.", "The values leave out spin–orbit coupling.", "The remaining notes are on the crystal's structure and ground state.", "The gap in r²SCAN is typically 20 to 30% too narrow, by our tests."], "caution": "Some of these results are doubtful; see the notes after them.", "values": {"conductivity_W_per_m_K": 0.54, "conductivity_by_axis_W_per_m_K": {"a": 0.92, "b": 0.36, "c": 0.33}, "isotopically_pure_conductivity_W_per_m_K": 0.54, "conductivity_in_100_nm_grains_W_per_m_K": 0.47, "conductivity_by_axis_within_one_100_nm_grain_W_per_m_K": {"a": 0.83, "b": 0.3, "c": 0.29}, "frequency_below_which_heat_is_carried_in_100_nm_grains_cm-1": {"50%": 32, "90%": 74}, "percent_of_heat_by_the_lowest_three_branches_in_100_nm_grains": 53, "lattice_thermal_diffusivity_mm2_per_s": 0.33, "isochoric_heat_capacity_MJ_per_m3_K": 1.62, "heat_carriers": {"median_free_path_nm": 6.3, "median_speed_km_per_s": 1.3, "median_lifetime_ps": 4.9, "percent_of_heat_capacity_that_carries_half_the_heat": 0.97}, "heat_carriers_along_the_best_direction": {"median_speed_km_per_s": 1.1, "median_lifetime_ps": 4.2, "percent_of_heat_capacity_that_carries_half_the_heat": 1.2}, "heat_carriers_along_the_worst_direction": {"median_speed_km_per_s": 0.82, "median_lifetime_ps": 5.4, "percent_of_heat_capacity_that_carries_half_the_heat": 0.36}, "frequency_below_which_heat_is_carried_cm-1": {"50%": 28, "90%": 71}, "percent_of_heat_by_frequency_cm-1": {"0 to 10": 7, "10 to 20": 23, "20 to 30": 22, "30 to 40": 16, "40 to 50": 7, "50 to 60": 9, "60 to 70": 5, "70 to 80": 5, "80 to 90": 1, "over 90": 5}, "percent_of_heat_by_branch": {"1": 16, "2": 22, "3": 21, "4": 8, "5": 4, "6": 1, "7 to 48": 28}, "modes_that_carry_the_most_heat": [{"branch": 3, "at": "q = (1/9, 0, 0)", "equivalent_wavevectors": 2, "frequency_cm-1": 22, "speed_km_per_s": 3.7, "lifetime_ps": 16, "percent_of_heat": 4.4}, {"branch": 3, "at": "q = (0, 1/5, 0)", "equivalent_wavevectors": 2, "frequency_cm-1": 16, "speed_km_per_s": 2.5, "lifetime_ps": 26, "percent_of_heat": 3.4}, {"branch": 3, "at": "q = (1/9, 1/5, 0)", "equivalent_wavevectors": 4, "frequency_cm-1": 27, "speed_km_per_s": 3.1, "lifetime_ps": 9.2, "percent_of_heat": 3.2}, {"branch": 2, "at": "q = (0, 1/5, 0)", "equivalent_wavevectors": 2, "frequency_cm-1": 10, "speed_km_per_s": 1.6, "lifetime_ps": 57, "percent_of_heat": 2.9}, {"branch": 2, "at": "q = (1/9, 1/5, 0)", "equivalent_wavevectors": 4, "frequency_cm-1": 13, "speed_km_per_s": 1.6, "lifetime_ps": 24, "percent_of_heat": 2.1}, {"branch": 1, "at": "q = (1/9, 0, 0)", "equivalent_wavevectors": 2, "frequency_cm-1": 9, "speed_km_per_s": 1.6, "lifetime_ps": 38, "percent_of_heat": 2.0}, {"branch": 4, "at": "q = (1/9, 1/5, 1/5)", "equivalent_wavevectors": 8, "frequency_cm-1": 30, "speed_km_per_s": 2.5, "lifetime_ps": 4.7, "percent_of_heat": 2.0}, {"branch": 3, "at": "q = (1/9, 0, 1/5)", "equivalent_wavevectors": 4, "frequency_cm-1": 27, "speed_km_per_s": 3.1, "lifetime_ps": 5.1, "percent_of_heat": 1.8}], "heat_capacity_weighted_anharmonic_linewidth_percent_of_frequency": 7.0, "cubic_forces_at_classical_thermal_displacements_percent_of_harmonic": 27, "four_phonon_percent_of_heat_carrying_phonons_scattering": 21, "tunnelling_percent_of_conductivity": 25}, "structure": {"cell": {"a": 6.471, "b": 11.122, "c": 11.096}, "sites": [["Ba", "4b", 0, 0.2272, 0.25], ["Au", "8c", 0.0207, 0.0925, 0.5932], ["Ge", "4a", 0.4791, 0, 0], ["S", "8c", 0.1806, 0.335, 1], ["S", "8c", 0.2167, 0.4903, 0.3324]], "relaxed_in": "r²SCAN", "starting_structure": "a guess, made by putting other elements into another crystal's structure, and relaxing or resizing it with learned potentials"}, "ground_state": {"method": "r²SCAN", "program": "dft", "energy_above_hull_meV_per_atom": 0, "magnetic_order": "none"}, "notes_on_the_results": {"notes": ["The conductivity would be 22% higher without four-phonon scattering, and unchanged in the relaxation-time approximation.", "Our own correction for the longest sound waves, which phono3py's mesh samples poorly, gives 11% of the conductivity.", "The grains' walls are taken to scatter every phonon. The conductivity in grains includes 0.13 W/(m K) of tunnelling, which was calculated again with the walls' scattering added to the modes' widths. The values by axis within one grain include tunnelling.", "Tunnelling isn't calculated again for the mean values without four-phonon scattering and with one isotope of each element, but is held at 0.13 W/(m K).", "By the fitted force constants, the lowest optical mode at Γ is 27 cm⁻¹, moving the atoms mostly along b, with 67% of its kinetic energy on Au, 15% on S and 11% on Ba; and the lowest mode of the waves that double the cell, at q = (0, 0, 1/2), is 19 cm⁻¹, moving the atoms mostly along b, with 58% of its kinetic energy on Au, 17% on Ba and 16% on S. Under 40 cm⁻¹ the fit can be off by tens of cm⁻¹, and can hide a weak instability. A mode can be low because its atoms are heavy, so these shares needn't show which atom is held most loosely.", "At 600 K its phonons are strongly damped. Heat then also shifts their frequencies, which is left out, and can change the value by a third or more.", "A separate calculation of its harmonic spectrum, by frozen waves, found no imaginary mode at its own wavevectors."]}, "run_times": {"this_property": ["Drawing of randomly displaced supercells: 1 s on 4 vCPUs (Intel Xeon).", "r²SCAN single point, 90 runs: from 10 s (48 atoms, 6 k-points) to 31 s (80 atoms, 6 k-points) on 16 vCPUs (AMD EPYC), summing to 27 min.", "r²SCAN DFPT permittivity and Born charges with their ground state (16 atoms, 48 k-points, further k-points of its own for the field's response): 43 s on 16 vCPUs (AMD EPYC).", "phono3py and FourPhonon, phonon Boltzmann transport with three-phonon scattering and randomly sampled four-phonon processes, after a fit of force constants to given forces (16 atoms, 450 three-phonon q-points): 2.9 min on 16 vCPUs (AMD EPYC).", "Together these used 8.0 vCPU-hours."]}}